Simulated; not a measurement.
{"material": "amorphous Sb₂₇Se₃₈Te₃₅", "family": "infrared chalcogenide glasses", "design": {"base": "Sb", "second": "Se", "second_percent": 38, "third": "Te", "third_percent": 35, "fourth": null, "fourth_percent": 0}, "nominal_atomic_percent": {"Sb": 27.0, "Se": 38.0, "Te": 35.0}, "method": "One cell of this glass. A learned potential (a NEP) made a melt of about 100 atoms at 1400 K. The DFT code then cooled it on r²SCAN+rVV10's own forces, from 1200 to 300 K at 14 K/ps under 0.3 GPa, at Γ, with large-core PAW datasets, a cutoff of 300 eV, a smearing of 0.15 eV, steps of 10 fs and a loose convergence of the electrons. It then relaxed the atoms and the volume at 0 K, with its usual datasets. One cell's values scatter about the glass's. The load was chosen to bring six trial glasses near their measured densities when a learned potential cooled them. So fast a quench leaves more disorder than a real glass has, and the composition may really crystallise or unmix. The DFT code calculated the cells in r²SCAN+rVV10 at Γ, without spin. A cell counts as relaxed if no force is over 0.15 eV/Å. A learned potential proposes how the ions follow a strain or a field, and directions in which it slides are pinned. That can leave one cell's modulus a fifth too high. The moduli are Voigt's averages, an upper bound. Neighbours are counted within 0.4 Å of the sum of their covalent radii but not across four-membered rings, and their means are over the atoms. The mean bond length averages each kind of bond's median. The formation energy is from the elements' crystals, in the same build and at the same cutoff but on their own k-meshes, with no correction. The electrons' responses are plain r²SCAN's. ε∞ and the Born charges are by perturbation theory, on a shifted 2×2×2 mesh. The spectrum is the DFT code's, of independent electrons on a 2×2×2 mesh, with the empty bands raised by HSE06's shift. Tauc's line is fitted where α is 100,000 to 400,000 per cm. The index is at 1550 nm, from that spectrum alone. The index leaves out the defects' absorption, below the Tauc gap or under 0.25 eV in r²SCAN. From that cut up to the foot of the range of Tauc's fit, or to 0.2 eV above the cut if that is higher, ε₂ is capped by a curve of Tauc's form, (1 − cut/E)², which is scaled to meet the spectrum there, so that ε₂ falls to zero with no step. That shape is a choice. The cut, and the share of ε₂ that the cap keeps, are the whole glass's. A nearly gapless cell's index can be a fifth from the others'. In plain r²SCAN this cell's gap is 0.92 eV at Γ, but 0.80 eV on the spectrum's mesh, so a gap at Γ overstates its band gap.", "check_against_measurements": "None of these values has been checked against measurements.", "atoms_in_the_cell": {"Sb": 28, "Se": 39, "Te": 36}, "density_g_per_cm3": 5.43, "youngs_modulus_gpa": null, "mean_coordination": 2.447, "mean_bond_length_angstrom": 2.716, "formation_energy_ev_per_atom": -0.068, "static_dielectric_constant": 32.539, "refractive_index": 3.767, "tauc_gap_ev": 1.001, "bulk_modulus_gpa": null, "shear_modulus_gpa": null, "electronic_dielectric_constant": 13.623, "hse06_gap_between_levels_at_gamma_ev": 1.229, "failures": [], "structure_relaxed_by_dft": {"cubic_cell_side_angstrom": 15.021, "positions_angstrom": {"Sb": [[2.872, 5.743, 9.73], [6.623, 1.497, 0.415], [6.802, 8.613, 13.252], [1.57, 1.508, 4.878], [0.757, 2.628, 8.373], [12.909, 0.228, 6.422], [11.274, 7.973, 9.206], [2.827, 0.764, 0.968], [0.503, 8.174, 8.214], [9.392, 5.619, 6.997], [11.715, 13.342, 10.616], [13.355, 11.55, 7.608], [0.013, 10.118, 0.217], [5.002, 12.143, 13.158], [13.324, 3.438, 2.944], [7.847, 9.839, 9.325], [11.369, 10.925, 0.715], [2.196, 12.762, 3.442], [5.713, 3.672, 11.644], [7.985, 0.393, 6.259], [9.202, 3.732, 3.677], [10.295, 14.373, 3.421], [10.884, 6.917, 2.893], [5.25, 4.84, 2.02], [2.622, 8.855, 12.529], [1.287, 5.411, 1.798], [13.802, 9.862, 3.844], [1.744, 3.433, 13.293]], "Se": [[0.544, 7.997, 13.908], [4.902, 3.292, 14.723], [13.105, 8.105, 7.27], [5.082, 14.47, 0.607], [14.551, 3.191, 11.979], [10.507, 9.134, 4.417], [8.305, 6.436, 2.843], [2.819, 3.35, 10.832], [14.521, 5.693, 3.652], [11.336, 4.243, 1.511], [1.132, 9.844, 2.594], [12.465, 0.401, 0.96], [9.429, 1.798, 9.903], [3.042, 3.938, 3.051], [7.742, 3.956, 5.933], [0.181, 11.053, 5.888], [8.802, 8.022, 10.963], [14.293, 13.913, 8.275], [11.188, 5.186, 5.011], [7.771, 14.253, 3.963], [2.301, 0.848, 7.273], [2.631, 11.056, 13.879], [11.132, 12.775, 5.468], [5.404, 1.09, 12.109], [3.592, 9.996, 8.578], [10.508, 1.521, 4.902], [12.875, 8.771, 1.041], [10.047, 9.272, 13.727], [1.509, 13.533, 1.037], [9.94, 9.643, 7.736], [11.814, 5.608, 11.353], [0.076, 3.17, 0.993], [3.513, 15.018, 3.916], [5.671, 13.978, 6.808], [0.469, 6.629, 10.364], [14.013, 2.725, 6.457], [5.48, 10.14, 11.506], [13.005, 12.033, 2.706], [2.069, 0.899, 13.417]], "Te": [[10.752, 3.045, 8.113], [12.524, 9.598, 11.232], [6.164, 7.814, 8.037], [14.87, 10.454, 9.911], [4.405, 7.09, 13.882], [7.526, 5.819, 9.73], [5.201, 6.038, 4.89], [7.348, 13.462, 9.934], [4.657, 9.124, 1.81], [3.15, 7.727, 3.806], [3.013, 13.675, 10.609], [14.535, 14.714, 4.139], [13.672, 0.358, 13.703], [7.52, 7.645, 5.262], [6.027, 3.419, 8.849], [9.269, 10.236, 2.486], [6.357, 2.466, 3.125], [11.368, 0.98, 11.592], [10.076, 1.207, 0.57], [6.619, 10.846, 0.094], [4.27, 10.446, 5.897], [13.596, 12.815, 12.684], [9.62, 13.417, 7.502], [4.901, 11.556, 3.184], [2.339, 12.23, 8.412], [6.674, 11.621, 6.587], [8.078, 5.512, 14.448], [12.851, 4.366, 13.475], [10.511, 6.894, 14.53], [7.888, 13.987, 12.691], [9.544, 11.897, 11.88], [8.601, 3.87, 12.206], [2.02, 4.899, 7.194], [5.254, 0.267, 9.627], [12.853, 4.51, 9.342], [8.939, 13.667, 0.518]]}}, "notes_on_the_results": {"why_null": "Values of youngs_modulus_gpa, bulk_modulus_gpa and shear_modulus_gpa that aren't known to be sound are left out."}, "run_times": ["melt and quench on a learned NEP in LAMMPS, and an anneal on PET-MAD-S 1.6, of which only 4 hot melts are used here, 6 runs (97 to 103 atoms): 1,149 to 1,258 s each on 4 vCPUs (AMD EPYC).", "r²SCAN+rVV10 dynamics in the DFT code, for one of a quench's four stages, 16 runs (97 to 103 atoms): 192 to 333 s each on one H100.", "r²SCAN+rVV10 relaxation, 4 runs (97 to 103 atoms): 354 to 812 s each on 8 vCPUs (Intel Xeon).", "r²SCAN optical spectrum and HSE06 levels in the DFT code, 4 runs (97 to 103 atoms): 133 to 962 s each on 16 vCPUs (AMD EPYC, Intel Xeon).", "r²SCAN+rVV10 elastic constants in the DFT code, with the ions' moves proposed by the learned potential PET-MAD-S 1.6, 4 runs (97 to 103 atoms): 232 to 401 s each on 16 vCPUs (AMD EPYC, Intel Xeon).", "r²SCAN response to a field in the DFT code, 4 runs (97 to 103 atoms): 24 to 29 s each on one H100.", "r²SCAN+rVV10 force constants in the DFT code, along moves proposed by the learned potential PET-MAD-S 1.6, 4 runs (97 to 103 atoms): 155 to 253 s each on 16 vCPUs (AMD EPYC, Intel Xeon)."]}